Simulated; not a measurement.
{"material": "A free film of cubic (Fm-3m) ZrO2 with (110) faces, 7 layers of cations thick, at its crystal's own lattice, bare", "series": ["A free film of cubic (Fm-3m) ZrO2 with (110) faces, at its crystal's own lattice, bare. What changes is the thickness.", "A free film of ZrO2 with faces that come from the fluorite cube's {110}, 7 layers of cations thick, at its crystal's own lattice, bare. What changes is the phase and its face.", "A free film of a compound in the phase cubic (Fm-3m) with (110) faces, 7 layers of cations thick, at its crystal's own lattice, bare. What changes is the compound."], "method": "Plane-wave PAW DFT in VASP 6.6.1, with static nuclei and a 600 eV cutoff, on a neutral periodic film of Zr14O28 with 14 Å of vacuum and a dipole correction. It was cut from the crystal's r²SCAN+rVV10 structure (indexed on a cell of 5.080, 5.080 and 5.080 Å at 90.0°, 90.0° and 90.0°), with a face of 5.080 × 7.184 Å at 90.0°. Energies are on a 2×1 k-mesh that is shifted off Γ. Levels are on a 2×2 one with Γ, which can miss a band's edge, and so are HSE06's energies, as differences from r²SCAN+rVV10's. One-shot HSE06 is HSE06's energy and levels on r²SCAN+rVV10's orbitals, without self-consistency. There is no vibrational energy, substrate or electrode. The learned potential PET-MAD, with an electrostatic term of ours, relaxed 219 arrangements of a face on 1 cut between the layers of cations, with the inside held, and then 46 whole films. With its steps, r²SCAN+rVV10 relaxed 3 structures, and this is the lowest that keeps the phase. The others ended -0.63 and -0.86 eV from it. No larger cell was searched, and no other phase unless the film fell into it. It was held to the symmetry that it was cut with. The other functionals' values are single points on that structure and on its crystal's. By our own marks, a film keeps its phase if at most a twentieth of its middle layers' bonds break, as few are new, and as vectors they lie within 0.11 Å of the crystal's on average. A bond that moves by over 1.2 Å counts as broken.", "known_errors": ["r²SCAN+rVV10's bare surface energies, as means over Wulff shapes, against 17 measured on oxides, nearly all by calorimetry on powders: 28% off on average (our mark is 25%), and 7 are too large in size; the changes between them are 79% off (mark 50%), and 37 of 49 go the right way. This missed our marks. The measurements disagree too: monoclinic ZrO2 has 3.45 J/m² by its heat of solution (Radha et al., 2009), and 1.93 by that of adsorbing water (Drazin and Castro, 2015).", "r²SCAN+rVV10's shifts of the outer atoms, against 18 from diffraction on TiO2, Al2O3, MgO and ZnO: 64% off on average (our mark is 40%), and 12 are too large in size; 16 of 18 have the right sign. This missed our marks.", "The crystals' ionisation energies in HSE06, one-shot or self-consistent, against 9 from photoemission on oxides and GaN: 7% off on average (our mark is 10%), and 3 are too large in size; the changes between them are 71% off (mark 50%), and 24 of 27 go the right way. This missed our marks.", "A search with twice the effort, from another seed, found a lower form, by over 0.02 J/m², in 0 of 40 bare films that keep their phase. The largest gain was 0.00 J/m², or 0% of their mean surface energy.", "The records give the forms so found, but a film with no such start may have missed as much.", "In PBEsol, Quantum ESPRESSO's energies for each area differ from VASP's by 1.1% on average, in 82 of our bare films.", "On average over the 319 of our bare ZrO2 films that had both, one-shot HSE06 differs from self-consistent HSE06 by 0.2% in the energy for each area, +0.05 eV (+0.6%) in the ionisation energy and +0.12 eV (+2.4%) in the gap."], "thickness_at_the_crystal's_density_nm": 1.26, "r²SCAN+rVV10_phase": "Of the 80 bonds that its middle has as cut, it has broken 0, and it has made 0 new. As vectors they lie 0.10 Å from the crystal's. The coordination there is 8.0. So it keeps its phase, but only while its symmetry is held. Without its symmetry, the lowest film that was found lies 0.86 eV a cell (61 meV per cation) lower in r²SCAN+rVV10, at the same lattice. Of the 80 bonds that that one's middle has as cut, it has broken 2, and it has made 0 new. As vectors they lie 0.37 Å from the crystal's. The coordination there is 7.1. So it has left its phase, as it was cut. Of the compound's crystals that we calculated, each turned and strained to fit, the nearest to its middle is cubic P-43m (the rhombohedral R3m phase before any strain), with the atoms a root-mean-square 0.26 Å off, and the next is tetragonal (P4₂/nmc), at 0.26 Å. That is no close fit.", "energies": {"about": "The film's energy over that of its crystal, for the area of its two faces, so it's their mean.", "surface_energy_J_per_m2": {"r²SCAN+rVV10": 1.785, "r²SCAN": 1.541, "PBEsol": 1.45, "LDA": 1.685, "one-shot HSE06": 1.455, "HSE06": 1.456, "spread_as_percent_of_the_main_value": 19}, "the_compound's_usual_phase": "monoclinic (P2₁/c)", "the_film's_energy_over_that_phase's_crystal_meV_per_cation": {"r²SCAN+rVV10": 718.9, "r²SCAN": 669.0, "PBEsol": 615.0, "LDA": 643.0, "one-shot HSE06": 647.9, "HSE06": 643.7}, "its_own_crystal's_part_of_that_meV_per_cation": {"r²SCAN+rVV10": 138.1, "r²SCAN": 167.6, "PBEsol": 143.3, "LDA": 94.9, "one-shot HSE06": 174.4, "HSE06": 169.9}}, "r²SCAN+rVV10_stress": {"about": "The film's stress beyond its crystal's, as the mean of its two faces. It's positive where a face would shrink, and x is along the cell's first axis.", "surface_stress_N_per_m": {"xx": -2.17, "yy": 5.87, "xy": -0.03}}, "levels_eV": {"the_top's_vacuum_over_the_bottom's": {"r²SCAN+rVV10": 0.0, "r²SCAN": 0.0, "PBEsol": 0.0, "LDA": 0.0, "HSE06": 0.0}, "about_the_edges": "Against the vacuum beside each face. The film's own edges are its last filled and first empty levels, wherever in the film they lie. The crystal's edges are those of the bulk, placed by the mean potential at the middle layers' cations, so they leave out surface states and confinement.", "the_film's_own_edges": {"r²SCAN+rVV10": {"top": {"ionisation_energy": 5.12, "electron_affinity": 1.75}, "bottom": {"ionisation_energy": 5.12, "electron_affinity": 1.75}, "gap": 3.37}, "one-shot HSE06": {"top": {"ionisation_energy": 5.87, "electron_affinity": 1.31}, "bottom": {"ionisation_energy": 5.87, "electron_affinity": 1.31}, "gap": 4.57}, "HSE06": {"top": {"ionisation_energy": 5.79, "electron_affinity": 1.35}, "bottom": {"ionisation_energy": 5.79, "electron_affinity": 1.35}, "gap": 4.44}}, "the_crystal's_edges": {"r²SCAN+rVV10": {"top": {"ionisation_energy": 5.61, "electron_affinity": 1.75}, "bottom": {"ionisation_energy": 5.61, "electron_affinity": 1.75}, "gap": 3.87}, "one-shot HSE06": {"top": {"ionisation_energy": 6.31, "electron_affinity": 1.25}, "bottom": {"ionisation_energy": 6.31, "electron_affinity": 1.25}, "gap": 5.06}, "HSE06": {"top": {"ionisation_energy": 6.24, "electron_affinity": 1.27}, "bottom": {"ionisation_energy": 6.24, "electron_affinity": 1.27}, "gap": 4.97}}}, "r²SCAN+rVV10_structure": {"about": "Coordinations are Hoppe's effective ones, with their weighted bond lengths. An anion's charge is Bader's, with its hydrogens'. A face's anions are those down to 1.2 Å under its outer layer of cations.", "space_group_within_0.05_A": "Pmmm", "its_cut_leaves_two_like_faces": true, "the_crystal": {"coordination": 8.0, "bond_A": 2.2, "bader_charge_e": 2.71, "anions": ["8 O on 4 cations at 2.20 Å, -1.36 e"]}, "layers_of_cations_from_the_top": {"coordination": [5.7, 7.6, 7.9, 8.0, 7.9, 7.6, 5.7], "bond_A": [2.118, 2.194, 2.198, 2.203, 2.198, 2.194, 2.118], "bader_charge_e": [2.62, 2.69, 2.71, 2.71, 2.71, 2.69, 2.62]}, "spacings_between_them_A": [1.398, 2.035, 1.739, 1.739, 2.035, 1.398], "their_changes_from_the_crystal's_percent": [-22.2, 13.3, -3.2, -3.2, 13.3, -22.2], "each_face's_anions_and_any_foreign_ones_inside": {"top": ["4 O on 3 cations at 2.16 Å, -1.32 e"], "bottom": ["4 O on 3 cations at 2.16 Å, -1.32 e"]}, "cell_A": [[5.08, 0.0, 0.0], [0.0, 7.184, 0.0], [0.0, 0.0, 24.8]], "fractional_positions": {"O": "0.7590 0.2500 0.7186; 0.7590 0.7500 0.7186; 0.2410 0.7500 0.7186; 0.2410 0.2500 0.7186; 0.2517 0.0000 0.6450; 0.2517 0.5000 0.6450; 0.7483 0.0000 0.6450; 0.7483 0.5000 0.6450; 0.7507 0.7500 0.5726; 0.7507 0.2500 0.5726; 0.2493 0.2500 0.5726; 0.2493 0.7500 0.5726; 0.2499 0.5000 0.5000; 0.2499 0.0000 0.5000; 0.7501 0.5000 0.5000; 0.7501 0.0000 0.5000; 0.7507 0.2500 0.4274; 0.7507 0.7500 0.4274; 0.2493 0.7500 0.4274; 0.2493 0.2500 0.4274; 0.2517 0.0000 0.3550; 0.2517 0.5000 0.3550; 0.7483 0.0000 0.3550; 0.7483 0.5000 0.3550; 0.2410 0.2500 0.2814; 0.2410 0.7500 0.2814; 0.7590 0.7500 0.2814; 0.7590 0.2500 0.2814", "Zr": "0.0000 0.5000 0.7085; 0.0000 0.0000 0.7085; 0.5000 0.7500 0.6521; 0.5000 0.2500 0.6521; 0.0000 0.0000 0.5701; 0.0000 0.5000 0.5701; 0.5000 0.2500 0.5000; 0.5000 0.7500 0.5000; 0.0000 0.5000 0.4299; 0.0000 0.0000 0.4299; 0.5000 0.7500 0.3479; 0.5000 0.2500 0.3479; 0.0000 0.0000 0.2915; 0.0000 0.5000 0.2915"}}, "run_times": ["a crystal's r²SCAN+rVV10 relaxation in VASP, with steps from PET-MAD, 2 runs (12 atoms): 330 to 446 s each on 8 vCPUs (Intel Xeon).", "a search of the faces with the learned potential PET-MAD, 2 runs (42 atoms): 257 to 388 s each on 16 vCPUs (AMD EPYC).", "a film's r²SCAN+rVV10 relaxation in VASP, with steps from PET-MAD, 3 runs (42 atoms): 269 to 1,212 s each on 16 vCPUs (AMD EPYC, Intel Xeon).", "a film's single points in VASP, in r²SCAN+rVV10, r²SCAN, PBEsol and the LDA, with Bader's charges by critic2 (42 atoms): 550 s on 16 vCPUs (AMD EPYC).", "a film's one-shot HSE06 single point in VASP, after one in r²SCAN+rVV10 (42 atoms): 484 s on 16 vCPUs (AMD EPYC).", "a film's HSE06 single point in VASP, after one in r²SCAN+rVV10 (42 atoms): 3,729 s on 32 vCPUs (AMD EPYC).", "a crystal's single points in VASP, in r²SCAN+rVV10, r²SCAN, PBEsol and the LDA, with Bader's charges by critic2, 2 runs (12 atoms): 159 to 314 s each on 8 vCPUs (AMD EPYC).", "a crystal's one-shot HSE06 single point in VASP, after one in r²SCAN+rVV10, 3 runs (12 atoms): 183 to 197 s each on 8 vCPUs (AMD EPYC).", "a crystal's HSE06 single point in VASP, after one in r²SCAN+rVV10, 3 runs (12 atoms): 572 to 1,353 s each on 32 vCPUs (AMD EPYC, Intel Xeon).", "a crystal's r²SCAN+rVV10 relaxation in VASP, with steps from PET-MAD, 10 runs (12 to 24 atoms): 274 to 1,537 s each on 16 vCPUs (AMD EPYC, Intel Xeon).", "a crystal's single points in VASP, in r²SCAN+rVV10, r²SCAN, PBEsol and the LDA, with Bader's charges by critic2 (12 atoms): 179 s on 16 vCPUs (AMD EPYC)."]}